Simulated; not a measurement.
{"formula": "La2ScIr3Ge4", "space_group": "P-4m2", "property": "Bader charges", "method": {"name": "r²SCAN, with Bader's analysis of the density", "program": "our DFT code", "known_error": "In our tests on over 100 crystals, our DFT code's and VASP's mean charges of an element differed by 0.01 e in the median, and by about 0.3 e at most, in perchlorates, where our DFT code's match a calculation with all the electrons."}, "notes": ["Sites are numbered by element in the order of the structure's list, and are given only where an element's atoms differ by 0.05 e or more.", "A Bader charge is not an oxidation state: in a salt it's usually smaller, and in an alloy it also counts how the atoms share the space.", "Our own script averages the atoms' charges, and gives any maximum of the density on a bond between two like atoms of a non-metal or metalloid to those atoms.", "Electrons between the atoms, as in an electride, count as an atom's unless the density has a maximum there.", "The values leave out spin–orbit coupling."], "values": {"mean_charges_e": {"La": 1.59, "Sc": 1.52, "Ir": -1.32, "Ge": -0.19}, "charges_of_unlike_sites_e": {"Ir1": -1.39, "Ir2": -1.29, "Ge1": 0.3, "Ge2": 0.32, "Ge3": -0.68}, "mean_basin_volumes_Å3": {"La": 21.1, "Sc": 11.3, "Ir": 24.2, "Ge": 17.8}}, "structure": {"cell": {"a": 4.293, "c": 10.72}, "sites": [["La", "2g", 0, 0.5, 0.2642], ["Sc", "1a", 0, 0, 0], ["Ir", "1b", 0.5, 0.5, 0], ["Ir", "2g", 0, 0.5, 0.6177], ["Ge", "1c", 0.5, 0.5, 0.5], ["Ge", "1d", 0, 0, 0.5], ["Ge", "2g", 0, 0.5, 0.8494]], "relaxed_in": "r²SCAN", "starting_structure": "a calculated one from the Alexandria database"}, "ground_state": {"method": "r²SCAN", "program": "our DFT code", "energy_above_hull_meV_per_atom": 86, "magnetic_order": "none"}, "run_times": {"this_property": ["Our DFT code, r²SCAN single point with Bader charges (10 atoms, 432 k-points): 39 s on 4 vCPUs (AMD EPYC)."]}}